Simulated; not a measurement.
{"formula": "Y5Ru2In", "space_group": "I4/mcm", "property": "magnetic ground state among collinear orders", "method": {"name": "r²SCAN", "program": "dft", "known_error": "On metals with no moment on V to Ni or in an f shell in our tests, it told rightly whether a magnet has a net moment or is an antiferromagnet in 4 of 7, gave moments to 7 of 18 that have no magnetic order, and made weak magnets' moments several times too large. Its competing phases and elements may have used any of our builds. Put on one zero, their energies agreed within 0.13 meV per atom in nine of ten, but about one magnetic run in fifty ended in another state."}, "notes": ["The moments are spins alone, and a site's is that within a sphere whose radius is about 0.4 of its atom's shortest bond.", "The polarisation is averaged over about 0.1 eV.", "This is the lowest state found from seven collinear starts."], "caution": "Some of these results are doubtful; see the notes after them.", "values": {"magnetic_order": "ferromagnetic", "kind_of_order_is_decided_in_this_method": false, "net_moment_μB_per_formula_unit": 0.38, "magnetisation_T": 0.022, "site_moments_μB": {"Ru": -0.04}, "spin_polarisation_at_fermi_level_percent": 2}, "structure": {"cell": {"a": 7.704, "c": 13.772}, "sites": [["Y", "4c", 0, 0, 0], ["Y", "16l", 0.1615, 0.6615, 0.1321], ["Ru", "8h", 0.3604, 0.8604, 0], ["In", "4a", 0, 0, 0.25]], "relaxed_in": "r²SCAN", "starting_structure": "a calculated one from the Alexandria database"}, "ground_state": {"method": "r²SCAN", "program": "dft", "energy_above_hull_meV_per_atom": 2}, "notes_on_the_results": {"notes": ["Its moments are too faint for the states to be ranked, so the kind of order isn't decided.", "DFT often gives a metal weak moments that the real one lacks, so this one's may not be real."]}}